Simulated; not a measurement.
{"formula": "K2Pa2PuSe6", "space_group": "C2/m", "property": "band gap", "method": {"name": "HSE06, without phonons or spin–orbit coupling", "program": "dft", "known_error": "We have no test on such magnets, and in our tests on four magnetic dioxides of actinides HSE06 missed the measured gap by 0.3 eV on average."}, "notes": ["The least direct gap is taken within one spin.", "HSE06 with spin–orbit coupling isn't set up here for magnets.", "Spin–orbit coupling, which is left out, splits a partly filled f shell, and may change this gap markedly.", "Coordinates of k are in the reciprocal axes of the conventional cell.", "The remaining notes are on the crystal's structure and ground state.", "Few compounds of Pa have been made, so a missing competing phase is likelier than usual.", "A partly filled 5f shell has several states in r²SCAN, and a calculation can end in one that is up to 0.1 eV per atom above the lowest, with another gap and another ranking of the magnetic orders.", "The ground state's moments on protactinium and plutonium are the spins alone, without the orbital moments that spin–orbit coupling brings. The real moments on protactinium and plutonium, and their order, may be quite different, or they may vanish.", "r²SCAN puts the filled 5f levels of protactinium and plutonium too high and the empty ones too low, which can close a gap, and then makes its magnetic order unreliable.", "r²SCAN+rVV10 can give a metal moments that are too large, or that the real one lacks, and can choose the wrong order."], "caution": "The crystal's structure or ground state is in some doubt; see the notes after the results.", "values": {"band_gap_eV": 0.5, "gap_type": "indirect", "valence_top_at": "zone-boundary point k = (0.5, 0.5, 0)", "conduction_bottom_at": "zone-boundary point k = (0, 1, 0)", "least_direct_gap_eV": 0.53, "least_direct_gap_at": "zone-boundary point k = (0, 1, 0)", "band_gap_with_spin_orbit_eV": null}, "structure": {"cell": {"a": 7.329, "b": 12.743, "c": 8.009, "beta": 107.43}, "sites": [["K", "4g", 0, 0.1647, 0], ["Pa", "4h", 0, 0.3346, 0.5], ["Pu", "2c", 0, 0, 0.5], ["Se", "4i", 0.2727, 0, 0.2908], ["Se", "8j", 0.2375, 0.1716, 0.707]], "relaxed_in": "r²SCAN+rVV10", "starting_structure": "a calculated one from the Alexandria database"}, "ground_state": {"method": "r²SCAN+rVV10", "program": "dft", "energy_above_hull_meV_per_atom": 41, "band_gap_eV": 0.0, "band_gap_with_spin_orbit_eV": 0.0, "magnetic_order": "ferromagnetic", "kind_of_order_is_decided_in_this_method": false}, "notes_on_the_results": {"notes": ["Both edges belong to the majority spin.", "The remaining notes are on the crystal's structure and ground state.", "The magnetic order is undecided, since the lowest states are too close to rank with confidence.", "Spin–orbit coupling takes the ground state's density of states at the Fermi level from 0.36 to 0.52 per eV per atom. So large a change may come from a sharp peak, and is then unreliable."]}, "run_times": {"this_property": ["HSE06 single point with band energies, 2 runs (11 atoms, 45 k-points, spin-polarised): 54 min (bands at 8 k-points) and 58 min (bands at 5 k-points) on 16 vCPUs (Intel Xeon).", "HSE06 single point with band energies (11 atoms, 45 k-points, bands at 8 k-points, spin-polarised): 5.8 min on 32 vCPUs (Intel Xeon).", "PBEsol+U single point, 2 runs (11 atoms, 8 k-points, spin-polarised): 24 s to 2.7 min each on 4 vCPUs (Intel Xeon).", "PBEsol+U search for the lowest filling of the orbitals (11 atoms, 8 k-points, spin-polarised, light settings): 92 s on 4 vCPUs (Intel Xeon).", "Together these used 33 vCPU-hours."]}}